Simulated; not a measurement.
{"formula": "RhBr3", "space_group": "C2/m", "property": "electric field gradients and quadrupole couplings", "method": {"name": "r²SCAN+rVV10", "program": "dft", "known_error": "In our tests on 74 crystals, 83 quadrupole couplings of various elements lay typically 10% from the measured ones, and within 25% four times in five, though small ones can be far off."}, "notes": ["The gradients are for atoms at rest. Vzz is the tensor's principal value of largest size. A coupling is the size of eQVzz/h, for the isotope's tabulated quadrupole moment Q (Stone, IAEA, INDC(NDS)-0833, 2021). A site's number counts its element's sites in the structure's order.", "The remaining notes are on the crystal's structure and ground state.", "In our tests on compounds of Rh, Ir, Pd, Pt or Au with oxygen or a halogen, the gap in r²SCAN+rVV10 was typically 30 to 50% narrower than HSE06's, which may itself be too wide."], "values": {"sites": {"Rh": {"Vzz_1e21_V_per_m2": 1.15, "asymmetry": 0.0}, "Br1": {"Vzz_1e21_V_per_m2": -43.4, "asymmetry": 0.24, "Vzz_axis": "at 89° to its shortest bond (to Rh)", "isotope": "79Br", "quadrupole_coupling_size_MHz": 324, "highest_NQR_line_MHz": 164}, "Br2": {"Vzz_1e21_V_per_m2": -44.4, "asymmetry": 0.24, "Vzz_axis": "at 89° to its shortest bond (to Rh)", "isotope": "79Br", "quadrupole_coupling_size_MHz": 331, "highest_NQR_line_MHz": 167}}}, "structure": {"cell": {"a": 6.297, "b": 10.908, "c": 6.337, "beta": 108.15}, "sites": [["Rh", "4g", 0, 0.1666, 0], ["Br", "4i", 0.2235, 0, 0.2348], ["Br", "8j", 0.2472, 0.3254, 0.2325]], "relaxed_in": "r²SCAN+rVV10", "starting_structure": "a calculated one from the Materials Project"}, "ground_state": {"method": "r²SCAN+rVV10", "program": "dft", "energy_above_hull_meV_per_atom": 0, "magnetic_order": "none"}, "notes_on_the_results": {"notes": ["By Löwdin's projections, Br1's p orbital along the axis of Vzz holds 1.97 electrons, and the two across it 1.62 each on average; Br2's p orbital along the axis of Vzz holds 1.98 electrons, and the two across it 1.61 each on average. These counts move charge from anions to cations, so they compare only between sites with like neighbours, and to about 0.03 electron. In our tests such counts followed large changes of a gradient, but not always those of about 10%."]}, "run_times": {"this_property": ["r²SCAN+rVV10 single point with electric field gradients (8 atoms, 192 k-points): 11 s on 4 vCPUs (AMD EPYC).", "r²SCAN+rVV10 single point (8 atoms, 192 k-points): 21 s on 4 vCPUs (AMD EPYC).", "Together these used 2.1 vCPU-minutes."]}}